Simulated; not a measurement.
{"formula": "Mg5Au2Sn2", "space_group": "Cmce", "property": "Mössbauer parameters", "of": {"nucleus": "197Au"}, "method": {"name": "r²SCAN", "program": "dft", "known_error": "Those of linear gold(I) were 11 to 38% too small, and those of square-planar gold(III) up to 1.9 mm/s off, most of all where the measured one is near zero."}, "notes": ["Spin–orbit coupling is left out, which can move the gradients at and beside Au and Sn. In our tests it moved some heavy elements' by next to nothing, and Bi's in Bi₂Se₃ by over half.", "The line was fitted to shifts from −1.47 to +2.45 mm/s, so one outside that range may be further off."], "values": {"sites": {"Au": {"isomer_shift_mm_per_s": null, "quadrupole_splitting_mm_per_s": -1.76, "Vzz_1e21_V_per_m2": -16.3, "asymmetry": 0.35, "Vzz_axis": "towards a neighbouring Au"}}}, "structure": {"cell": {"a": 14.549, "b": 7.335, "c": 7.395}, "sites": [["Mg", "4a", 0, 0, 0], ["Mg", "16g", 0.1204, 0.1603, 0.3374], ["Au", "8f", 0, 0.1382, 0.6384], ["Sn", "8d", 0.2117, 0, 0]], "relaxed_in": "r²SCAN", "starting_structure": "a calculated one from the Alexandria database"}, "ground_state": {"method": "r²SCAN", "program": "dft", "energy_above_hull_meV_per_atom": 98, "magnetic_order": "none"}, "notes_on_the_results": {"notes": ["The parameters are for atoms at rest. Velocities are for the γ ray of 77.3 keV. The splitting has the sign of eQVzz, for the ground level's tabulated quadrupole moment Q of +547 mb (Stone, IAEA, INDC(NDS)-0833, 2021).", "At Au the isomer shift comes out as +6.18 mm/s.", "By Löwdin's projections in the DFT code, Au's d orbitals hold 9.84 electrons, and dxy + dx²−y² − (dxz + dyz)/2 − dz² is +0.02, with z along the axis of Vzz. These counts move charge from anions to cations, so they compare only between sites with like neighbours, and to about 0.03 electron. A positive imbalance makes Vzz more positive, but uneven p orbitals, which aren't counted, often outweigh it.", "The isomer shift is against a source in Pt, from the density at the nucleus by a straight line that is fitted to the measured shifts of 12 sites. It misses those by nearly a fifth of their range, so the shift isn't given as a value."]}, "run_times": {"this_property": ["r²SCAN single point with electric field gradients (18 atoms, 560 k-points): 4.0 min on 4 vCPUs (Intel Xeon).", "r²SCAN single point with electric field gradients on a coarser k-mesh as a check (18 atoms, 300 k-points): 88 s on 4 vCPUs (Intel Xeon).", "r²SCAN single point (18 atoms, 300 k-points): 31 s on 16 vCPUs (Intel Xeon).", "Together these used 30 vCPU-minutes."]}}